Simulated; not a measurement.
{"guest": "Br", "face": "Ni(111)", "about": "Br in place of Ni, from the face inwards. That bears on whether it gathers at the face of a growing film of Ni, or is buried in it.", "method": "Plane-wave PAW DFT in VASP 6.6.1, with its usual datasets at 450 eV. rev-vdW-DF2 made the structures, from the proposals of the learned potential PET-MAD. RPBE, BEEF-vdW and r²SCAN+rVV10 are single points on those, with all lengths scaled to each one's own lattice. The face is an ideal one, in a small cell with no other defect, and energies are electronic unless they say otherwise. The slab is Ni54, 10.1 Å thick with its lowest 18 atoms held, in a cell of 0.48 nm² by 23.6 Å. Its k-mesh is 3×3 for structures and 5×5 for energies, which are extrapolated from a Gaussian smearing of 0.2 eV, and have a dipole correction. The slab is a ferromagnet in every run, and rev-vdW-DF2's nonlocal term has its form for spin. Against rev-vdW-DF2's, lengths are +1.8% in RPBE, +1.2% in BEEF-vdW, -0.6% in r²SCAN+rVV10. The guest is counted from HBr less ½ H2, in the gas, and the atom that it replaces from ferromagnetic solid Ni.", "search": "One Ni atom was replaced in each of 3 of its planes. At each site, PET-MAD relaxed 32 starts up to 1.5 Å off the site, and DFT the lowest one or two that stayed within 2.4 Å of it and left the other atoms on theirs. Any structure in which whole planes of the film had slid was set aside, even if lower, since these values are for the unfaulted film. The guest may be lower between the atoms, on top of the face, or where a neighbour has filled the site, none of which is sought here, and nor is any barrier.", "known_errors": ["Our check against measurements, mostly quoted ones, had only lone atoms in pure metals, with no halogen and only two on a lattice site. It added the interstitials' zero-point energies. For the deepest H's energy against the enthalpy of solution in the bulk, in 14 cases (H), rev-vdW-DF2 was off by a mean 0.11 eV (24% of their mean size), and by 21% in the changes between them, which met our mark. The first figure is 42% in RPBE, 52% in BEEF-vdW and 23% in r²SCAN+rVV10. For the face's state against the deepest, beside the enthalpy of segregation, in 15 cases (C, S, Si and H), rev-vdW-DF2 was off by a mean 0.29 eV (23% of their mean size), and by 56% in the changes between them, which missed our mark. The first figure is 25% in RPBE, 25% in BEEF-vdW and 30% in r²SCAN+rVV10. Those on a lattice site were off by 0.70 eV (50%) and 0.75 eV (79%), against measurements that we had marked beforehand as weak.", "In random samples, the differences between a case's states and tops moved by a mean 0.01 eV (1% of their mean size) and at most 0.10 eV, in 174 cases, with two more k-points each way in rev-vdW-DF2. Lone atoms' formation energies then moved by a mean 0.01 eV (1% of their mean size) and at most 0.14 eV, in 171 cases. The Bader charges' grid wasn't tested.", "Our DFT code, a second code with its own datasets, differed on the energies between states and tops by a mean 0.02 eV (1% of their mean size) and at most 0.14 eV, in 122 cases, and in r²SCAN+rVV10 by a mean 0.02 eV (1% of their mean size) and at most 0.15 eV, in 122 cases. It didn't repeat the formation energies.", "On lattice sites, a larger slab moved those differences in rev-vdW-DF2 by a mean 0.11 eV (13% of their mean size) and at most 0.53 eV, in 18 cases, and the formation energies by a mean 0.09 eV (5% of their mean size) and at most 0.59 eV, in 20 cases.", "Between the atoms, a larger slab moved those differences in rev-vdW-DF2 by a mean 0.08 eV (4% of their mean size) and at most 0.37 eV, in 9 cases, and the formation energies by a mean 0.05 eV (4% of their mean size) and at most 0.20 eV, in 9 cases.", "With three times the starts, on the same potential, 1 of 119 states and 1 of 15 tops were new or over 0.05 eV lower."], "sites": [{"site_under_the_outermost_atoms_Å": 0.0, "the_guest_lies": "beside or over the vacancy, rather than in it", "formation_energy_eV": {"rev-vdW-DF2": -0.73, "RPBE": -0.26, "BEEF-vdW": -0.6, "r²SCAN+rVV10": -0.74, "range": "0.48 eV, 82% of their mean size", "signs": "agree"}, "energy_over_that_at_4.0_Å_eV": {"rev-vdW-DF2": -3.39, "RPBE": -3.51, "BEEF-vdW": -3.51, "r²SCAN+rVV10": -3.86, "range": "0.47 eV, 13% of their mean size", "signs": "agree"}, "in_rev-vdW-DF2": {"move_off_the_site_Å": 1.9, "height_over_the_clean_face's_outermost_atoms_Å": 1.63, "nearest_neighbours_Å": {"Ni": [2.36, 2.36]}, "bader_charge_e": -0.35, "largest_move_of_a_film_atom_Å": 0.04, "change_of_the_cell's_moment_μB": -0.5, "it_and_its_neighbours_Å": "Br 0.00 0.00 1.63; Ni -1.27 1.16 0.02; Ni 1.27 1.16 0.02"}}, {"site_under_the_outermost_atoms_Å": 2.0, "the_guest_lies": "in the site", "formation_energy_eV": {"rev-vdW-DF2": 2.7, "RPBE": 3.31, "BEEF-vdW": 2.96, "r²SCAN+rVV10": 3.19, "range": "0.61 eV, 20% of their mean size", "signs": "agree"}, "energy_over_that_at_4.0_Å_eV": {"rev-vdW-DF2": 0.04, "RPBE": 0.05, "BEEF-vdW": 0.05, "r²SCAN+rVV10": 0.07, "range": "0.03 eV, of values near zero", "signs": "agree"}, "in_rev-vdW-DF2": {"move_off_the_site_Å": 0.03, "height_over_the_clean_face's_outermost_atoms_Å": -2.02, "nearest_neighbours_Å": {"Ni": [2.49, 2.5, 2.5, 2.51, 2.51, 2.52, 2.52, 2.52, 2.52, 2.65, 2.65, 2.65]}, "bader_charge_e": -0.24, "largest_move_of_a_film_atom_Å": 0.19, "change_of_the_cell's_moment_μB": -1.5, "it_and_its_neighbours_Å": "Br 0.00 0.00 -2.02; Ni 0.00 -1.46 -4.04; Ni -1.27 0.74 -4.04; Ni 1.27 0.74 -4.04; Ni -1.26 -2.17 -1.92; Ni 1.26 -2.17 -1.92; Ni -2.51 0.01 -1.92; Ni 2.52 0.01 -1.92; Ni -1.25 2.19 -1.92; Ni 1.26 2.19 -1.92; Ni -1.27 -0.72 0.18; Ni 1.27 -0.72 0.18; Ni 0.00 1.47 0.18"}}, {"site_under_the_outermost_atoms_Å": 4.0, "the_guest_lies": "in the site", "formation_energy_eV": {"rev-vdW-DF2": 2.66, "RPBE": 3.26, "BEEF-vdW": 2.91, "r²SCAN+rVV10": 3.12, "range": "0.60 eV, 20% of their mean size", "signs": "agree"}, "in_rev-vdW-DF2": {"move_off_the_site_Å": 0.05, "height_over_the_clean_face's_outermost_atoms_Å": -3.96, "nearest_neighbours_Å": {"Ni": [2.52, 2.52, 2.52, 2.52, 2.52, 2.52, 2.56, 2.56, 2.56, 2.57, 2.57, 2.57]}, "bader_charge_e": -0.26, "largest_move_of_a_film_atom_Å": 0.16, "change_of_the_cell's_moment_μB": -1.5, "it_and_its_neighbours_Å": "Br 0.00 0.00 -3.96; Ni 1.26 2.18 -3.96; Ni -1.26 2.18 -3.96; Ni 2.52 0.00 -3.96; Ni -2.52 0.00 -3.96; Ni -1.26 -2.18 -3.96; Ni 1.26 -2.18 -3.96; Ni -1.27 0.73 -6.06; Ni 1.27 0.73 -6.06; Ni 0.00 -1.46 -6.06; Ni 0.00 1.46 -1.84; Ni -1.27 -0.73 -1.84; Ni 1.27 -0.73 -1.84"}}], "run_times": ["rev-vdW-DF2 single points on a crystal at several volumes in VASP (1 atoms): 356 s on 16 vCPUs (AMD EPYC).", "RPBE single points on a crystal at several volumes in VASP (1 atoms): 41 s on 16 vCPUs (AMD EPYC).", "BEEF-vdW single points on a crystal at several volumes in VASP (1 atoms): 380 s on 16 vCPUs (AMD EPYC).", "r²SCAN+rVV10 single points on a crystal at several volumes in VASP (1 atoms): 106 s on 16 vCPUs (AMD EPYC).", "a search with the learned potential PET-MAD, 4 runs (54 atoms): 56 to 63 s each on 16 vCPUs (AMD EPYC).", "rev-vdW-DF2 relaxation of a slab in VASP, with the learned potential PET-MAD choosing the steps, 6 runs (54 atoms): 1,626 to 3,849 s each on 16 vCPUs (AMD EPYC, Intel Xeon).", "rev-vdW-DF2 single point on a slab in VASP, with Bader's charges by critic2, 4 runs (54 atoms): 1,063 to 4,289 s each on 16 vCPUs (AMD EPYC).", "RPBE, BEEF-vdW and r²SCAN+rVV10 single points on a slab in VASP, 4 runs (54 atoms): 7,997 to 14,250 s each on 16 vCPUs (AMD EPYC).", "rev-vdW-DF2 relaxation of a molecule, and its single points in four functionals, in VASP, 2 runs (2 atoms): 132 to 145 s each on 16 vCPUs (AMD EPYC)."]}